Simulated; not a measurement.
{"formula": "Sm10Au3As8O10", "space_group": "I4/m", "property": "Mössbauer parameters", "of": {"nucleus": "197Au"}, "method": {"name": "r²SCAN", "program": "our DFT code", "known_error": "Those of linear gold(I) were 11 to 38% too small, and those of square-planar gold(III) up to 1.9 mm/s off, most of all where the measured one is near zero."}, "notes": ["Spin–orbit coupling is left out, which can move the gradients at and beside Au. In our tests it moved some heavy elements' by next to nothing, and Bi's in Bi₂Se₃ by over half.", "The line was fitted to shifts from −1.47 to +2.45 mm/s, so one outside that range may be further off.", "The remaining notes are on the crystal's structure and ground state.", "Sm is calculated as trivalent, with its 4f electrons held in the core, so their moment and levels are left out. Its PAW file is pslibrary's, regenerated with an added f projector that was set by agreement with VASP.", "The ground state's values with spin–orbit coupling are our DFT code's without it, plus the changes that VASP finds in r²SCAN, since our DFT code can't add it with our PAW files that hold 4f electrons in the core."], "values": {"sites": {"Au1": {"isomer_shift_mm_per_s": null, "quadrupole_splitting_mm_per_s": 2.72, "Vzz_1e21_V_per_m2": 25.6, "asymmetry": 0, "Vzz_axis": "along c"}, "Au2": {"isomer_shift_mm_per_s": null, "quadrupole_splitting_mm_per_s": 4.03, "Vzz_1e21_V_per_m2": 37.5, "asymmetry": 0.3, "Vzz_axis": "along c"}}}, "structure": {"cell": {"a": 9.126, "c": 14.411}, "sites": [["Sm", "4e", 0, 0, 0.3369], ["Sm", "16i", 0.0994, 0.2948, 0.1759], ["Au", "2a", 0, 0, 0], ["Au", "4c", 0, 0.5, 0], ["As", "8h", 0.1285, 0.7516, 0], ["As", "8h", 0.2666, 0.4059, 0], ["O", "4d", 0, 0.5, 0.25], ["O", "16i", 0.1005, 0.8027, 0.2543]], "relaxed_in": "r²SCAN", "starting_structure": "a calculated one from the Materials Project"}, "ground_state": {"method": "r²SCAN", "program": "our DFT code", "energy_above_hull_meV_per_atom": 0, "magnetic_order_without_4f_moments": "none"}, "notes_on_the_results": {"notes": ["The parameters are for atoms at rest. Velocities are for the γ ray of 77.3 keV. The splitting has the sign of eQVzz, for the ground level's tabulated quadrupole moment Q of +547 mb (Stone, IAEA, INDC(NDS)-0833, 2021). A site's number counts its element's sites in the structure's order.", "At Au1 the isomer shift comes out as +2.74 mm/s.", "At Au2 the isomer shift comes out as +3.07 mm/s.", "By Löwdin's projections in our DFT code, Au1's d orbitals hold 9.57 electrons, and dxy + dx²−y² − (dxz + dyz)/2 − dz² is −0.19, with z along the axis of Vzz; Au2's d orbitals hold 9.56 electrons, and dxy + dx²−y² − (dxz + dyz)/2 − dz² is −0.14, with z along the axis of Vzz. These counts move charge from anions to cations, so they compare only between sites with like neighbours, and to about 0.03 electron. A positive imbalance makes Vzz more positive, but uneven p orbitals, which aren't counted, often outweigh it.", "The isomer shift is against a source in Pt, from the density at the nucleus by a straight line that is fitted to the measured shifts of 12 sites. It misses those by nearly a fifth of their range, so the shift isn't given as a value. Any hyperfine field from the 4f moments of Sm is left out."]}, "run_times": {"this_property": ["Our DFT code, r²SCAN single point with electric field gradients (31 atoms, 200 k-points): 3.2 min on 4 vCPUs (Intel Xeon).", "Our DFT code, r²SCAN single point with electric field gradients on a coarser k-mesh as a check (31 atoms, 5×5×5 k-mesh): 2.1 min on 4 vCPUs (Intel Xeon).", "Our DFT code, r²SCAN single point (31 atoms, 144 k-points): 36 s on 16 vCPUs (AMD EPYC).", "Together these used 31 vCPU-minutes."]}}